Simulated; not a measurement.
{"formula": "RuRhPdPt", "space_group": "P4mm", "property": "plasma frequency and Fermi velocity", "method": {"name": "r²SCAN", "program": "The DFT code and BoltzTraP2 26.3.1", "known_error": "In our tests on 28 metals, its plasma frequencies missed the measured ones by 13% in the median and were mostly too high, most of all in the magnets Fe and FeSn, at 1.7 and 2.6 times the measured."}, "notes": ["BoltzTraP2 interpolated the bands from 767 irreducible k-points. The sums over the Fermi surface are at 300 K, without spin–orbit coupling. The plasma frequency is Drude's, unscreened. All electrons are taken to have one mean free path λ, which isn't calculated. Correlations that make electrons heavier are left out."], "structure": {"cell": {"a": 2.713, "c": 7.792}, "sites": [["Ru", "1a", 0, 0, 0], ["Rh", "1b", 0.5, 0.5, 0.2273], ["Pd", "1a", 0, 0, 0.4857], ["Pt", "1b", 0.5, 0.5, 0.7521]], "relaxed_in": "r²SCAN", "starting_structure": "a calculated one from the Alexandria database"}, "values": {"plasma_frequency_eV": 6.71, "rms_fermi_velocity_1e5_m_per_s": 5.25, "resistivity_times_mean_free_path_1e-16_ohm_m2": 6.01, "lowest_plasma_frequency_eV": 5.41, "highest_plasma_frequency_eV": 7.27, "resistivity_times_mean_free_path_along_best_axis_1e-16_ohm_m2": 5.01, "resistivity_times_mean_free_path_along_worst_axis_1e-16_ohm_m2": 9.98}, "ground_state": {"method": "r²SCAN", "program": "dft", "energy_above_hull_meV_per_atom": 15, "magnetic_order": "none"}, "notes_on_the_results": {"notes": ["The plasma frequency is 7.27 eV in the ab plane and 5.41 along c, with a root mean square of 6.71. On their own k-mesh, these sums have 0.89 states per eV and atom at the Fermi level.", "The resistivity times λ is 5.01 × 10⁻¹⁶ Ω m² in the ab plane and 9.98 along c, with a harmonic mean of 6.01."]}, "run_times": {"this_property": ["r²SCAN single point with band energies, 5 runs (4 atoms, 768 k-points): from 11 s (bands at 126 k-points) to 24 s (bands at 767 k-points) on 4 vCPUs (AMD EPYC), summing to 1.7 min.", "BoltzTraP2, band interpolation and Boltzmann transport, 3 runs (4 atoms, 10 bands): from 15 s (126 irreducible k-points) to 24 s (767 irreducible k-points) on 4 vCPUs (AMD EPYC), summing to 54 s.", "Together these used 10 vCPU-minutes."]}}